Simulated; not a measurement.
{"material": "amorphous Al₅₉Si₂₂La₁₉ oxide", "family": "amorphous high-κ oxides", "design": {"base": "Al", "second": "La", "second_percent": 19, "third": "Si", "third_percent": 22, "fourth": null, "fourth_percent": 0, "nitrogen": 0}, "nominal_atomic_percent": {"Al": 22.61, "La": 7.28, "O": 61.69, "Si": 8.43}, "method": "One cell of this glass, which learned potentials quenched from the melt and DFT then relaxed. One cell's values scatter about the glass's. Springs kept the hot anions from pairing. So fast a quench leaves more disorder than a real glass has, and the composition may really crystallise or unmix. VASP then calculated the cells in r²SCAN+rVV10 at one k-point, without spin. A cell counts as relaxed if no force is over 0.15 eV/Å. A learned potential proposes how the ions follow a strain or a field, and directions in which it slides are pinned. That can leave one cell's modulus a fifth too high. The moduli are Voigt's averages, an upper bound. Neighbours are counted within 1.32 times the cation's usual distance to its three nearest anions, and their means are over the cations. The mean bond length averages each kind of bond's median. The formation energy is from the elements' crystals and molecules, whose runs had their own cutoff and k-meshes, with no correction. The electrons' responses are plain r²SCAN's. The spectrum is of independent electrons on a finer mesh, with the empty bands raised by HSE06's shift. Tauc's line is fitted where α is 30,000 to 200,000 per cm, and no gap is given where it ends well below the cells' lowest transitions. The index is at 633 nm, from ε∞ in a finite field, with that spectrum's dispersion.", "check_against_measurements": {"summary": "Against measurements on dense films and bulk glasses of oxides and oxynitrides, this method's mean error, and its root-mean-square error in a change, were: density 1% low and 5% (45 cases); Young's modulus 18% low and 21% (29 cases); index 1% high and 3% (34 cases); dielectric constant κ 3% low and 37% (76 cases); Tauc gap 13% low and 23% (31 cases, and 1 with no value). Over amorphous materials of all sorts, they were 1% high and 2% for 50 bond lengths, and 1% high and 13% for 53 coordination numbers. No formation energy or thermal conductivity was compared.", "properties": {"density": {"bar": "met", "least_change_taken_as_resolved": "12%"}, "Young's modulus": {"bar": "missed, with an error in a change of 21% (23% among films), against a bar of 11% and 64% for predicting no change", "least_change_taken_as_resolved": "26%"}, "refractive index": {"bar": "missed, with an error in a change of 4.1% among films, against a bar of 3.5% and 19% for predicting no change", "least_change_taken_as_resolved": "7%"}, "dielectric constant κ": {"bar": "missed, with an error in a change of 37% (45% among films), against a bar of 15% and 90% for predicting no change", "least_change_taken_as_resolved": "57%"}, "Tauc gap": {"bar": "missed, with an error in a change of 23%, against a bar of 9% and 39% for predicting no change", "least_change_taken_as_resolved": "26%"}, "mean bond length": {"bar": "missed, with an error in a change of 2.7% among films, against a bar of 2% and 22% for predicting no change", "least_change_taken_as_resolved": "4%"}, "mean coordination number": {"bar": "missed, with an error in a change of 13% (15% among films), against a bar of 10% and 69% for predicting no change", "least_change_taken_as_resolved": "17%"}}}, "atoms_in_the_cell": {"Al": 23, "La": 7, "O": 61, "Si": 8}, "density_g_per_cm3": 3.883, "youngs_modulus_gpa": 104.999, "mean_coordination": 5.105, "mean_bond_length_angstrom": 2.002, "formation_energy_ev_per_atom": -3.287, "static_dielectric_constant": 11.908, "refractive_index": 1.738, "tauc_gap_ev": 6.094, "bulk_modulus_gpa": 83.997, "shear_modulus_gpa": 40.645, "electronic_dielectric_constant": 2.975, "hse06_gap_between_levels_at_gamma_ev": 5.105, "failures": [], "structure_from_the_learned_potential": {"cubic_cell_side_angstrom": 10.664, "positions_angstrom": {"Al": [[4.027, 5.973, 7.625], [7.453, 5.613, 6.607], [7.195, 6.721, 3.699], [8.188, 3.232, 10.149], [5.157, 3.845, 9.79], [7.771, 1.675, 1.912], [1.108, 7.38, 8.782], [6.7, 3.59, 3.91], [1.99, 3.174, 5.582], [8.275, 0.851, 4.71], [5.844, 10.309, 3.672], [7.039, 4.68, 1.482], [4.946, 1.907, 5.628], [4.404, 7.975, 4.028], [0.445, 4.257, 8.387], [3.22, 2.801, 7.998], [6.288, 7.39, 8.073], [9.281, 6.777, 9.339], [5.943, 9.9, 6.3], [3.819, 0.903, 9.884], [1.372, 8.261, 3.905], [0.733, 6.842, 1.336], [10.417, 4.221, 0.492]], "La": [[9.015, 9.353, 1.613], [3.86, 5.088, 2.865], [0.338, 0.185, 8.88], [6.952, 0.456, 9.076], [9.125, 8.492, 6.292], [9.935, 4.072, 3.591], [2.708, 1.279, 2.897]], "O": [[10.175, 8.126, 8.3], [1.595, 10.031, 4.215], [3.913, 4.446, 0.273], [9.565, 4.879, 9.588], [7.329, 1.803, 0.246], [8.328, 4.142, 6.256], [0.624, 2.978, 1.848], [3.377, 2.213, 6.316], [0.593, 5.962, 7.579], [8.617, 3.784, 1.264], [0.45, 8.165, 2.422], [4.18, 0.284, 0.878], [1.834, 3.704, 7.369], [0.929, 4.72, 5.184], [8.327, 7.473, 0.023], [7.965, 2.327, 3.684], [2.83, 3.341, 3.919], [0.318, 10.344, 6.585], [6.721, 4.326, 10.384], [5.945, 6.903, 9.701], [2.906, 6.13, 6.272], [7.697, 5.002, 3.382], [10.081, 2.467, 10.366], [9.721, 10.569, 4.361], [7.915, 6.734, 5.343], [0.917, 1.816, 4.882], [4.402, 7.798, 8.001], [4.939, 2.144, 9.444], [7.122, 10.228, 4.992], [4.77, 1.021, 4.057], [7.764, 2.707, 8.483], [1.139, 0.577, 0.816], [6.281, 8.993, 0.561], [2.72, 6.304, 9.145], [6.849, 8.989, 7.49], [8.053, 6.632, 7.975], [9.03, 10.395, 9.81], [1.315, 4.359, 10.071], [5.839, 3.656, 2.36], [5.724, 3.416, 5.267], [2.34, 6.113, 1.171], [2.843, 7.374, 3.663], [8.539, 1.477, 6.307], [2.445, 1.571, 9.06], [5.666, 0.845, 6.84], [4.247, 4.294, 8.314], [7.931, 8.134, 3.044], [5.78, 6.013, 7.033], [10.204, 2.912, 7.686], [9.455, 1.092, 1.896], [4.888, 9.186, 5.132], [4.436, 10.149, 9.032], [0.652, 7.379, 5.32], [10.482, 5.45, 1.819], [5.423, 6.586, 3.936], [3.79, 8.426, 0.119], [0.283, 7.064, 10.325], [4.748, 9.173, 2.644], [7.043, 0.195, 2.5], [6.448, 6.367, 1.544], [2.087, 8.867, 8.795]], "Si": [[2.619, 5.305, 10.444], [0.486, 0.241, 5.099], [0.012, 1.688, 1.031], [8.696, 2.832, 7.157], [4.736, 9.402, 1.018], [3.672, 8.718, 9.133], [1.314, 6.049, 6.065], [6.735, 7.378, 0.311]]}}, "structure_relaxed_by_dft": {"cubic_cell_side_angstrom": 10.611, "positions_angstrom": {"Al": [[4.0, 5.959, 7.566], [7.412, 5.566, 6.554], [7.122, 6.71, 3.652], [8.165, 3.209, 10.066], [5.145, 3.847, 9.731], [7.795, 1.781, 1.91], [1.082, 7.364, 8.708], [6.675, 3.6, 3.922], [1.988, 3.15, 5.535], [8.175, 0.785, 4.547], [5.858, 10.193, 3.703], [7.008, 4.654, 1.486], [4.944, 1.89, 5.623], [4.342, 7.917, 4.047], [0.429, 4.206, 8.322], [3.205, 2.79, 7.953], [6.264, 7.328, 8.056], [9.226, 6.734, 9.283], [5.877, 9.816, 6.33], [3.785, 0.915, 9.861], [1.335, 8.233, 3.868], [0.691, 6.807, 1.312], [10.398, 4.178, 0.482]], "La": [[8.984, 9.362, 1.623], [3.829, 5.07, 2.824], [0.341, 0.22, 8.807], [6.906, 0.434, 9.056], [9.032, 8.49, 6.226], [9.891, 4.034, 3.588], [2.743, 1.233, 2.904]], "O": [[10.096, 8.088, 8.228], [1.597, 9.99, 4.183], [3.91, 4.459, 0.263], [9.493, 4.807, 9.547], [7.302, 1.77, 0.251], [8.332, 4.119, 6.188], [0.684, 2.993, 1.799], [3.357, 2.174, 6.279], [0.569, 5.916, 7.53], [8.554, 3.686, 1.29], [0.403, 8.133, 2.389], [4.174, 0.3, 0.908], [1.827, 3.693, 7.303], [0.943, 4.704, 5.125], [8.295, 7.432, 0.038], [7.976, 2.395, 3.69], [2.85, 3.304, 3.895], [0.311, 10.298, 6.533], [6.711, 4.315, 10.329], [5.894, 6.878, 9.687], [2.877, 6.157, 6.227], [7.658, 5.006, 3.347], [10.058, 2.435, 10.303], [9.663, 10.454, 4.299], [7.854, 6.71, 5.297], [0.875, 1.827, 4.833], [4.388, 7.772, 7.958], [4.908, 2.147, 9.412], [7.097, 10.084, 5.051], [4.8, 0.989, 4.063], [7.729, 2.667, 8.403], [1.18, 0.543, 0.816], [6.263, 8.985, 0.578], [2.705, 6.303, 9.077], [6.818, 8.931, 7.515], [7.995, 6.552, 7.949], [9.007, 10.339, 9.784], [1.317, 4.333, 9.985], [5.814, 3.625, 2.364], [5.715, 3.409, 5.29], [2.295, 6.087, 1.151], [2.794, 7.34, 3.607], [8.483, 1.439, 6.17], [2.419, 1.584, 9.029], [5.637, 0.829, 6.843], [4.216, 4.287, 8.266], [7.781, 8.164, 3.009], [5.743, 5.975, 6.99], [10.162, 2.832, 7.624], [9.462, 1.131, 1.921], [4.832, 9.116, 5.148], [4.415, 10.103, 9.029], [0.608, 7.355, 5.273], [10.384, 5.421, 1.79], [5.364, 6.532, 3.935], [3.756, 8.377, 0.147], [0.266, 7.001, 10.241], [4.744, 9.116, 2.657], [7.155, 0.291, 2.691], [6.406, 6.341, 1.565], [2.065, 8.843, 8.75]], "Si": [[2.604, 5.296, 10.369], [0.461, 0.249, 5.046], [0.073, 1.676, 1.025], [8.653, 2.766, 7.06], [4.708, 9.358, 1.033], [3.646, 8.668, 9.101], [1.288, 6.035, 6.017], [6.708, 7.358, 0.339]]}}, "run_times": ["melt and quench on the learned potential PET-MAD-S 1.6 (with VASP's single points, to correct its pressure), 6 runs (99 to 102 atoms): 2,901 to 5,068 s each on 4 vCPUs (AMD EPYC, Intel Xeon).", "r²SCAN+rVV10 relaxation in VASP, 6 runs (99 to 102 atoms): 300 to 966 s each on 16 vCPUs (AMD EPYC, Intel Xeon).", "r²SCAN response to a field in VASP, 4 runs (99 to 102 atoms): 908 to 1,884 s each on 16 vCPUs (AMD EPYC, Intel Xeon).", "r²SCAN+rVV10 force constants in VASP, 4 runs (99 to 102 atoms): 519 to 907 s each on 16 vCPUs (AMD EPYC).", "r²SCAN+rVV10 elastic constants in VASP, with no result, 2 runs: 1,074 to 1,087 s each on 16 vCPUs (AMD EPYC).", "HSE06 levels in VASP, 4 runs (99 to 102 atoms): 146 to 223 s each on 16 vCPUs (AMD EPYC, Intel Xeon).", "r²SCAN optical spectrum in VASP, 4 runs (99 to 102 atoms): 482 to 948 s each on 16 vCPUs (AMD EPYC, Intel Xeon).", "r²SCAN+rVV10 elastic constants in VASP, 4 runs (99 to 102 atoms): 793 to 1,493 s each on 16 vCPUs (AMD EPYC, Intel Xeon)."]}